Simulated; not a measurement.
{"formula": "SrTaO2N", "space_group": "Ima2", "property": "large polarons", "method": {"name": "r²SCAN, by Fröhlich's model and Feynman's solution of it, from the band masses, the Born charges and the vibrations at Γ", "program": "dft", "known_error": "In our tests on six simple semiconductors and halides, the electrons' coupling lay within 20% of the value that follows from measurements in five (listed by Devreese, arXiv:cond-mat/0004497) and was half of it in CuCl (whose measured phonon we took from memory), and holes, edges of d or f bands and compounds of Pb, Bi or Po weren't tested."}, "notes": ["The values leave out spin–orbit coupling.", "The remaining notes are on the crystal's structure and ground state.", "The gap in r²SCAN is typically 20 to 30% too narrow, by our tests.", "With spin–orbit coupling a gap in r²SCAN is usually too narrow, so it needn't be nearer the real one than the gap without."], "caution": "Some of these results are doubtful; see the notes after them.", "structure": {"cell": {"a": 5.714, "b": 5.743, "c": 7.978}, "sites": [["Sr", "4b", 0.25, 0.2473, 0], ["Ta", "4b", 0.25, 0.7335, 0.2466], ["O", "4a", 0, 0, 0.2096], ["O", "4b", 0.25, 0.6975, 0.9895], ["N", "4a", 0, 0, 0.7644]], "relaxed_in": "r²SCAN", "starting_structure": "a calculated one from the Alexandria database"}, "values": {"electron_frohlich_coupling": null, "electron_polaron_binding_meV": null, "electron_polaron_mass_m_e": null, "hole_frohlich_coupling": null, "hole_polaron_binding_meV": null, "hole_polaron_mass_m_e": null, "mean_longitudinal_polar_phonon_meV": null}, "ground_state": {"method": "r²SCAN", "program": "dft", "energy_above_hull_meV_per_atom": 0, "magnetic_order": "none"}, "notes_on_the_results": {"notes": ["A vibration at Γ is imaginary, at 125i cm⁻¹, so the crystal would distort. That vibration's kinetic energy is 58% O, 21% N and 21% Ta. The model can't be solved with that vibration. ε∞, which doesn't depend on the vibrations, is 6.77."]}, "run_times": {"this_property": ["r²SCAN DFPT Γ-point phonons, permittivity and Born charges with their ground state (10 atoms, 192 k-points, 9×9×9 k-mesh for the density and further k-points of its own for the field's response): 76 s on 16 vCPUs (Intel Xeon).", "r²SCAN single point with band energies, 9 runs (10 atoms, 4×4×4 k-mesh): from 8 s (bands at 1 k-point) to 22 s (bands at 106 k-points) on 4 vCPUs (Intel Xeon), summing to 1.7 min.", "Together these used 27 vCPU-minutes."]}}